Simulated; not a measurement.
{"formula": "TbCr3(BO3)4", "space_group": "R32", "property": "magnetic ground state among collinear orders", "method": {"name": "r²SCAN+U (U = 1 eV on Cr)", "program": "our DFT code", "known_error": "On oxides and halides with a U in our tests, it told rightly whether a magnet has a net moment or is an antiferromagnet in 158 of 184, missed measured ordered moments by 0.3 μB on average, and gave an order to 10 of 11 that really have none. Its competing phases and elements may have used any of our builds. Put on one zero, their energies agreed within 0.13 meV per atom in nine of ten, but about one magnetic run in fifty ended in another state."}, "notes": ["The moments are spins alone, and a site's is that within a sphere whose radius is about 0.4 of its atom's shortest bond.", "Tb is calculated as trivalent, with its 4f electrons held in the core, so their moment and levels are left out. Its PAW file is pslibrary's, regenerated with an added f projector that was set by agreement with VASP.", "Tb's filled 4f level can really lie above the anions' bands, and narrow the gap greatly.", "In our tests on oxides, the gap in r²SCAN with a U missed measured ones by 0.5 eV on average, and was about as often too wide as too narrow."], "caution": "Some of these results are doubtful; see the notes after them.", "structure": {"cell": {"a": 9.48, "c": 7.487}, "sites": [["Tb", "3a", 0, 0, 0], ["Cr", "9d", 0.5548, 0, 0], ["B", "3b", 0, 0, 0.5], ["B", "9e", 0.4439, 0, 0.5], ["O", "9e", 0.5894, 0, 0.5], ["O", "9e", 0.8549, 0, 0.5], ["O", "18f", 0.0284, 0.2138, 0.1818]], "relaxed_in": "r²SCAN+U (U = 1 eV on Cr)", "starting_structure": "a calculated one from the Alexandria database"}, "values": {"magnetic_order_without_4f_moments": "ferromagnetic", "kind_of_order_is_decided_in_this_method": true, "net_moment_without_4f_moments_μB_per_formula_unit": 9.0, "magnetisation_without_4f_moments_T": 0.54, "site_moments_without_4f_moments_μB": {"Cr": 2.44}, "list_of_orders": [{"order": "parallel spins", "energy_meV_per_magnetic_atom": 0}, {"order": "spins opposed in 2/3 of the Cr–Cr pairs at 3.10 Å, 2/3 at 4.41 Å and 2/3 at 4.82 Å", "energy_meV_per_magnetic_atom": 2.0}, {"order": "spins opposed in half of the Cr–Cr pairs at 3.10 Å, half at 4.41 Å and none at 4.82 Å", "energy_meV_per_magnetic_atom": 2.0}, {"order": "spins opposed in 1/3 of the Cr–Cr pairs at 3.10 Å, 1/3 at 4.41 Å and 1/3 at 4.82 Å", "energy_meV_per_magnetic_atom": 2.1}, {"order": "spins opposed in all of the Cr–Cr pairs at 3.10 Å, 1/3 at 4.41 Å and 2/3 at 4.82 Å", "energy_meV_per_magnetic_atom": 3.5}]}, "ground_state": {"method": "r²SCAN+U", "program": "our DFT code", "energy_above_hull_meV_per_atom": 12}, "notes_on_the_results": {"notes": ["By their coarse meshes of k-points, the list's energies can be several meV off.", "This is the lowest state found from 12 collinear starts. The list's distances and energies, per Cr, are from rougher runs with fewer k-points, on the structure relaxed from parallel spins. With the full k-points, and relaxed only where that promised a gain, the best other state lies 2.0 meV per Cr higher. The list leaves out further states, from +2.7 up."]}}